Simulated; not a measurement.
{"formula": "Mg3Ni3PdO8", "space_group": "R-3m", "property": "orbital make-up of the electronic states", "method": {"name": "r²SCAN+U (U = 2.4 eV on Ni), with Löwdin's projections of the states", "program": "our DFT code", "known_error": "In our tests on eleven compounds of Cr to Ni, VASP's U, which acts on other orbitals than our DFT code's, gave the d states 1 to 9 points more of the valence edge, in one made the lowest empty state another band's, and moved the d states' centre up by up to 0.4 eV and the anion's p down by up to 0.6 in the five where those were compared, while another choice of orbitals often changes a share by 10 to 60% of itself."}, "notes": ["Our DFT code projects the states on free atoms' orbitals, made orthogonal by Löwdin's method, and our own script averages over energy, so counts and shares are approximate.", "A shell's centre is the mean energy of the middle 80% of its filled states, over all its element's atoms, and its marks are the means around their 10% and 90% points. Its count includes its share of the bonds, so a formally empty shell has one too.", "What a shell has below the lowest energy that is counted, as in the 2s bands of N, O and F, is left out, so its count can be short.", "Energies are from the valence-band top, and states are counted down to −12 eV. A shell may have gaps between its marks, so its centre is a mean and needn't be a level. Weight in a distant band can pull a mark far out, and the centre too.", "The U lowers the filled states of the shell that it acts on and raises the empty ones, so these figures depend on its size.", "The shares of the highest filled and the lowest empty state are means over any states that are degenerate with them. Those within 0.3 eV can differ, since a flatter band nearby can outweigh that state.", "The rest of the states lies in shells that aren't named, such as most elements' outer s, or in no orbital, as between the atoms. Most metals' empty p shells aren't projected on, so their neighbours' counts and shares take in part of that weight.", "The remaining notes are on the crystal's structure and ground state.", "In our tests on oxides of divalent Mn or Ni, the gap in r²SCAN with a U was mostly too narrow, by up to 1.8 eV.", "r²SCAN+U can choose the wrong magnetic order, or give one to a crystal that really has none."], "structure": {"cell": {"a": 5.961, "c": 14.516}, "sites": [["Mg", "9d", 0.5, 0, 0.5], ["Ni", "9e", 0.5, 0, 0], ["Pd", "3a", 0, 0, 0], ["O", "6c", 0, 0, 0.2485], ["O", "18h", 0.1581, 0.8419, 0.0791]], "relaxed_in": "r²SCAN+U (U = 2.4 eV on Ni)", "starting_structure": "a calculated one from the Alexandria database"}, "values": {"filled_shells": {"Ni 3d": {"electrons_per_atom": 8.2, "centre_eV": -2.69, "lower_mark_eV": -5.2, "upper_mark_eV": -0.9}, "Pd 4d": {"electrons_per_atom": 7.9, "centre_eV": -3.79, "lower_mark_eV": -6.1, "upper_mark_eV": -0.7}, "O 2p": {"electrons_per_atom": 5.2, "centre_eV": -2.96, "lower_mark_eV": -5.6, "upper_mark_eV": -0.7}}, "shares_within_0.3_eV_of_the_valence_band_top_percent": {"O 2p": 67, "Ni 3d": 17, "Pd 4d": 13, "the rest": 3}, "shares_within_0.3_eV_of_the_conduction_band_bottom_percent": {"O 2p": 47, "Pd 4d": 44, "Ni 3d": 1, "the rest": 8}, "shares_of_the_highest_filled_state_percent": {"O 2p": 70, "Ni 3d": 16, "Pd 4d": 12, "the rest": 2}, "shares_of_the_lowest_empty_state_percent": {"Pd 4d": 46, "O 2p": 44, "Ni 3d": 1, "the rest": 10}}, "ground_state": {"method": "r²SCAN+U", "program": "our DFT code", "energy_above_hull_meV_per_atom": 10, "magnetic_order": "antiferromagnetic"}, "run_times": {"this_property": ["Our DFT code, r²SCAN+U single point with density of states (30 atoms, 5×5×5 k-mesh, 11×11×11 k-mesh for the density of states, spin-polarised): 2.2 min on 16 vCPUs (AMD EPYC)."]}}